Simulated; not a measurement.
{"formula": "BiGaTe", "space_group": "Cm", "property": "band gap", "method": {"name": "HSE06, without phonons or spin–orbit coupling, but for the values that name the coupling", "program": "dft", "known_error": "In our tests on 56 compounds of Tl, Pb or Bi, HSE06 without spin–orbit coupling missed the measured gap by 0.5 eV on average, and was usually too wide."}, "notes": ["HSE06's band edges were sought on its k-mesh, at points where the ground state's bands lie at or near their edges, and where its own levels pointed to a narrower gap. So a place that symmetry doesn't fix is usually taken from those bands, and is only rough.", "The change that spin–orbit coupling makes to the gap is from HSE06 made self-consistent with it.", "The gap with the coupling is the one to compare with measurement.", "In our tests on 16 gaps under 4 eV, HSE06 with the coupling was 0.2 eV narrower than measured on average, and it can be 1 eV narrower in an ionic crystal.", "Coordinates of k are in the reciprocal axes of the conventional cell.", "The remaining notes are on the crystal's structure and ground state.", "The ground state's two gaps alone don't show whether spin–orbit coupling has inverted the bands."], "values": {"band_gap_eV": 1.5, "gap_type": "indirect", "valence_top_at": "near k = (0.34, 0, −0.39)", "conduction_bottom_at": "near k = (0.49, 0, −0.52)", "least_direct_gap_eV": 1.56, "least_direct_gap_at": "near k = (0.45, 0, −0.48)", "band_gap_with_spin_orbit_eV": 0.74, "gap_type_with_spin_orbit": "indirect, but nearly direct", "least_direct_gap_with_spin_orbit_eV": 0.76}, "structure": {"cell": {"a": 16.307, "b": 4.151, "c": 6.856, "beta": 115.49}, "sites": [["Bi", "2a", 0, 0, 0], ["Bi", "2a", 0.4931, 0, 0.678], ["Ga", "2a", 0.1836, 0, 0.2512], ["Ga", "2a", 0.674, 0, 0.7872], ["Te", "2a", 0.2502, 0, 0.6809], ["Te", "2a", 0.7798, 0, 0.2101]], "relaxed_in": "r²SCAN+rVV10", "starting_structure": "a calculated one from the Alexandria database"}, "ground_state": {"method": "r²SCAN+rVV10", "program": "dft", "energy_above_hull_meV_per_atom": 52, "band_gap_eV": 1.18, "band_gap_with_spin_orbit_eV": 0.59, "magnetic_order": "none"}, "notes_on_the_results": {"notes": ["At their nearest, the two edges' k-points lie 0.12 Å⁻¹ apart."]}, "run_times": {"this_property": ["HSE06 single point with band energies, 3 runs (6 atoms, bands at 7 k-points): from 18 s (36 k-points) to 24 s (80 k-points) on 16 vCPUs (AMD EPYC), summing to 61 s.", "HSE06+SOC single point with band energies (6 atoms, 48 k-points, bands at 5 k-points): 2.0 min on 16 vCPUs (AMD EPYC).", "Together these used 48 vCPU-minutes."]}}